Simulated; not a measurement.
{"formula": "HfZrGe2Sb2", "space_group": "P4mm", "property": "orbital make-up of the electronic states", "method": {"name": "r²SCAN, with Löwdin's projections of the states", "program": "our DFT code", "known_error": "In our tests on 61 crystals, our DFT code and VASP agreed within 0.05 eV on a centre and 1 point on a share nine times in ten, but another choice of orbitals often changes a share by 10 to 60% of itself, and typically moves a centre by 0.1 eV, or by 0.3 for an early metal's d and 0.7 for a metal's p."}, "notes": ["Our DFT code projects the states on free atoms' orbitals, made orthogonal by Löwdin's method, and our own script averages over energy, so counts and shares are approximate.", "A shell's centre is the mean energy of the middle 80% of its filled states, over all its element's atoms, and its marks are the means around their 10% and 90% points. Its count includes its share of the bonds, so a formally empty shell has one too.", "Energies are from the Fermi level, and states are counted down to −17 eV. A shell may have gaps between its marks, so its centre is a mean and needn't be a level. Weight in a distant band can pull a mark far out, and the centre too.", "Densities of states are of both spins, and are converged to about 5%, except beside narrow peaks and in dips. Those at the Fermi level are averaged over about 0.1 eV, so beside a steep edge they take in its tail.", "The rest of the states lies in shells that aren't named, such as most elements' outer s, or in no orbital, as between the atoms. Most metals' empty p shells aren't projected on, so their neighbours' counts and shares take in part of that weight.", "These states are calculated without spin–orbit coupling, which would split Hf 5d and Sb 5p."], "values": {"filled_shells": {"Hf 5d": {"electrons_per_atom": 3.2, "centre_eV": -2.34, "lower_mark_eV": null, "upper_mark_eV": -0.5}, "Zr 4d": {"electrons_per_atom": 3.2, "centre_eV": -2.03, "lower_mark_eV": -6.8, "upper_mark_eV": -0.5}, "Ge 4s": {"electrons_per_atom": 1.4, "centre_eV": -8.42, "lower_mark_eV": -11.3, "upper_mark_eV": -3.8}, "Ge 4p": {"electrons_per_atom": 2.7, "centre_eV": -3.09, "lower_mark_eV": null, "upper_mark_eV": -0.9}, "Sb 5s": {"electrons_per_atom": 1.6, "centre_eV": -9.3, "lower_mark_eV": -11.1, "upper_mark_eV": -5.7}, "Sb 5p": {"electrons_per_atom": 3.4, "centre_eV": -2.77, "lower_mark_eV": -5.9, "upper_mark_eV": -0.9}}, "states_at_the_fermi_level_per_eV_per_atom": 0.32, "mean_states_per_eV_per_atom_in_ranges_from_the_fermi_level": {"−1.5 to 0 eV": 0.7, "−0.3 to 0 eV": 0.37, "0 to 0.3 eV": 0.29, "0 to 1.5 eV": 0.29}, "shares_at_the_fermi_level_percent": {"Zr 4d": 28, "Hf 5d": 26, "Sb 5p": 24, "Ge 4p": 16, "Ge 4s": 2, "Sb 5s": 1, "the rest": 3}, "states_at_the_fermi_level_per_eV_per_atom_of_its_element": {"Hf 5d": 0.48, "Zr 4d": 0.54, "Ge 4s": 0.018, "Ge 4p": 0.15, "Sb 5s": 0.012, "Sb 5p": 0.23}}, "structure": {"cell": {"a": 3.811, "c": 8.649}, "sites": [["Hf", "1a", 0, 0, 0], ["Zr", "1b", 0.5, 0.5, 0.4979], ["Ge", "2c", 0.5, 0, 0.2473], ["Sb", "1a", 0, 0, 0.639], ["Sb", "1b", 0.5, 0.5, 0.8621]], "relaxed_in": "r²SCAN", "starting_structure": "a calculated one from the Open Quantum Materials Database"}, "ground_state": {"method": "r²SCAN", "program": "our DFT code", "energy_above_hull_meV_per_atom": 1, "magnetic_order": "none"}, "notes_on_the_results": {"notes": ["Part of Hf 5d lies far down, among the s bands, which pull its lower mark down to −7.7 eV, so that isn't given as a value.", "Part of Ge 4p lies far down, among the s bands, which pull its lower mark down to −8.4 eV, so that isn't given as a value.", "Within 1.5 eV of the Fermi level the density of states, per eV and atom and averaged over about 0.1 eV, is highest (1.26) at −1.35 eV. It stays above half of that from −2.28 to −0.78 eV, which reaches beyond those 1.5 eV. Within 1.5 eV of the Fermi level it is lowest (0.22) at +1.10 eV."]}, "run_times": {"this_property": ["Our DFT code, r²SCAN single point with density of states (6 atoms, 324 k-points, 2,312-point k-mesh for the density of states): 69 s on 4 vCPUs (AMD EPYC)."]}}